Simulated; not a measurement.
{"step": "CH3CH(CH3)NCHCH3* → CH3CH(CH3)NCCH3* + H*", "face": "NiAl(100)", "about": "Part of a network of reactions for the thermal atomic layer deposition of NiAl on itself. The slab was cut from the crystal at rev-vdW-DF2's lattice (a = 2.881 Å), and is 8.6 Å thick, with its lowest 57% of atoms held and Al outermost. In rev-vdW-DF2 its surface energy is 26% above that of the lowest face that was tried, (110), at chemical potentials midway between those of the film's equilibria with its two neighbouring solids. In rev-vdW-DF2's tests of this slab with Cl, CO and an adatom, a finer k-mesh than the energies' moved an energy of adsorption by up to 0.02 eV (1.4%), a wider cell (where the site was the same) by 0.007 eV (0.4%), and more held layers by 0.03 eV (1.9%), where the percentages are of those energies' mean size.", "method": "Plane-wave PAW DFT in our DFT code. rev-vdW-DF2 made the structures and vibrations, from starts that learned potentials proposed, and r²SCAN+rVV10, optB88-vdW and RPBE are single points on those structures. optB88-vdW is close kin to rev-vdW-DF2, so their agreement shows little, and RPBE has no dispersion, so it binds large fragments too weakly. A star marks what is adsorbed. Each fragment is alone in its cell on a clean face, where a film that grows is crowded and rough. Energies are electronic, with no zero-point energy unless they say so. The slab is Al48Ni36, with its lowest 48 atoms held, in a cell of 1.00 nm² by 27.5 Å, with a dipole correction. Its k-mesh is 2×2 shifted for structures and 3×3 shifted for energies, which are extrapolated from a Gaussian smearing of 0.2 eV. Each energy had a search for lower electronic states. rev-vdW-DF2's also tested for a magnet, and the other methods have spin only where it found one. Wavenumbers are with the slab held still, so by the reduced mass the stretch of a bond to one of its atoms is too low, by up to about half where that atom is much the lighter. Reactants and products are each at their lowest found, and apart, from runs that aren't among those timed here. Free molecules and solids were relaxed in rev-vdW-DF2 too, in cells and meshes of their own, and each method has one cutoff for them and the slab. Atoms count as bonded within 1.22 times the sum of their covalent radii plus 0.1 Å, and hollows of different stacking aren't told apart.", "search": "The learned potential PET-MAD began 18 scans and 40 guesses with the bonds half made, and refined the lowest, which it also tried at 24 other places. Another learned potential climbed from 32 copies of the lowest tops. DFT tried 2 of the lowest paths, and a lower one may exist. Moves between sites and conformers are taken to be faster than the step. One calculator jumped between all these structures, which is the likely cause of any warning on its trajectory's energy.", "known_errors": ["Against 15 barriers of small molecules on Ru, Rh, Ir and NiAl, derived from measurements (three are those of functionals that match molecular beams, one of them RPBE), the mean absolute error was 0.41 eV (46% of the mean size) in rev-vdW-DF2, 0.50 (55%) in r²SCAN+rVV10, 0.35 (39%) in optB88-vdW and 0.16 (18%) in RPBE. On average rev-vdW-DF2 put the 7 from the gas 0.56 eV (77%) too low, the 5 splittings on the surface 0.29 eV (31%) too low and the 3 recombinations 0.28 eV (22%) too high. In rev-vdW-DF2, 29 differences between them of over 0.2 eV (0.87 on average) were 58% off, and 86% had the right sign. So rev-vdW-DF2 missed our pass mark (0.2 eV and 25%, with differences under 50% off and 85% right in sign). RPBE met it. Trends between faces are barely tested. No measured case had a halogen, a precursor or a large ligand, or was on Mo or a silicide.", "A random 162 steps were searched again on PET-MAD alone, about three times as hard and from another seed. In rev-vdW-DF2 its top was over 0.1 eV lower (about 14% of a typical barrier) in 24, and that much higher in 11. Only 10 of the lower ones were converged saddles that lead to the products, and those were at most 0.5 eV lower.", "As a test of the program alone, VASP made r²SCAN+rVV10 single points on the same structures for 1099 steps of smaller fragments without spin. Its barriers differed from our DFT code's by a mean 0.004 eV (0.6% of their mean size), and by at most 0.03."], "outcome": "The top is a saddle that was converged on DFT's forces, with a negative curvature along its mode. DFT relaxations from its two sides gave the structures before and after it. Those could stop at 0.05 eV/Å, so either may be a shelf and no true minimum.", "top_above_the_reactants_eV": {"rev-vdW-DF2": 0.48, "r²SCAN+rVV10": 0.49, "optB88-vdW": 0.49, "RPBE": 0.42, "range": "0.07 eV, 15% of their mean size (0.01 eV without RPBE)"}, "top_above_the_free_molecule_eV": {"rev-vdW-DF2": -1.95, "r²SCAN+rVV10": -2.11, "optB88-vdW": -2.05, "RPBE": -0.69, "range": "1.42 eV, 84% of their mean size (0.16 eV without RPBE)", "signs": "agree"}, "reaction_energy_eV": {"rev-vdW-DF2": -0.13, "r²SCAN+rVV10": -0.08, "optB88-vdW": -0.19, "RPBE": -0.11, "range": "0.11 eV, 86% of their mean size (0.11 eV without RPBE)", "signs": "agree"}, "rates": {"about": "By transition-state theory, at kT/h over the highest in free energy of the top and the two sides, with no tunnelling, diffusion or count of equivalent paths. Where two fragments meet, a constant is per site, and is to be multiplied by both coverages. The adsorbate's atoms vibrate harmonically on a rigid slab, with imaginary modes and those under 50 cm⁻¹ raised to that, which understates the entropy of what is loosely bound.", "°C": [200, 300, 400], "forward": {"rev-vdW-DF2_zero_point_change_to_the_top_eV": -0.15, "rev-vdW-DF2_prefactor_over_the_top_at_300_°C_per_s": "1.1e+13", "log10_rate_constant_per_s": {"rev-vdW-DF2": [9.4, 10.1, 10.6], "r²SCAN+rVV10": [9.3, 10.0, 10.5], "optB88-vdW": [9.3, 10.0, 10.5], "RPBE": [10.1, 10.6, 11.1], "range": [0.8, 0.6, 0.6], "range_without_RPBE": [0.1, 0.1, 0.1]}}, "backward": {"rev-vdW-DF2_zero_point_change_to_the_top_eV": 0.0, "rev-vdW-DF2_prefactor_over_the_top_at_300_°C_per_s": "7.1e+12", "log10_rate_constant_per_s": {"rev-vdW-DF2": [6.4, 7.5, 8.3], "r²SCAN+rVV10": [6.8, 7.8, 8.6], "optB88-vdW": [5.6, 6.9, 7.8], "RPBE": [7.1, 8.1, 8.9], "range": [1.5, 1.2, 1.1], "range_without_RPBE": [1.2, 0.9, 0.8]}}, "from_the_gas": {"about": "Of an ideal gas that is trapped at every collision, and then either leaves or takes this step, on 15 sites a nm².", "collisions_per_site_and_s_at_10_Pa": [8800.0, 8000.0, 7300.0], "log10_chance_per_collision": {"rev-vdW-DF2": [0.0, 0.0, 0.0], "r²SCAN+rVV10": [0.0, 0.0, 0.0], "optB88-vdW": [0.0, 0.0, 0.0], "RPBE": [0.0, 0.0, -0.2], "range": [0.0, 0.0, 0.2], "range_without_RPBE": [0.0, 0.0, 0.0]}}}, "in_rev-vdW-DF2": {"apart": {"CH3CH(CH3)NCHCH3*": "C to 1 Al; N to 2 Al", "CH3CH(CH3)NCCH3*": "C to 2 Al; N to 2 Al", "H*": "H to 1 Al"}, "along_the_path": {"before": {"eV_against_the_top_on_the_structures_mesh": -0.19, "parting_C5–H6_Å": 1.12, "bonded": "C to 1 Al; N to 1 Al"}, "top": {"eV_against_the_top_on_the_structures_mesh": 0.0, "parting_C5–H6_Å": 1.5, "bonded": "C to 1 Al; H to 1 Al; N to 1 Al"}, "after": {"eV_against_the_top_on_the_structures_mesh": -0.45, "parting_C5–H6_Å": 2.93, "bonded": "C to 1 Al; H to 1 Al; N to 1 Al"}}, "at_the_top": {"bonds_to_the_slab_Å": {"C5–Al(s)": [2.04], "H6–Al(s)": [1.78], "N7–Al(s)": [1.94]}, "own_bonds_Å": {"C1–C5": 1.52, "C5–N7": 1.37, "N7–C8": 1.48, "C8–C10": 1.53, "C8–C14": 1.52}, "bader_charge_e": -1.58, "bader_charges_e": {"C1": 0.02, "C5": -0.1, "N7": -1.35, "C8": 0.34, "C10": 0.01, "C14": 0.01}, "work_function_eV": {"clean": 4.22, "with_it": 3.61}, "largest_move_of_a_slab_atom_Å": 0.17, "wavenumbers_cm-1": "702i 52 72 103 125 161 181 221 232 252 287 295 378 413 445 536 637 829 890 895 901 930 940 986 1072 1108 1138 1164 1198 1299 1322 1337 1343 1354 1360 1414 1419 1425 1437 1440 1444 2896 2911 2914 2928 2977 2977 2984 2998 3004 3011", "structure_Å": "C1 0.00 0.00 3.09; H2 0.72 -0.07 3.93; H3 -0.35 -1.02 2.86; H4 -0.87 0.59 3.44; C5 0.56 0.65 1.84; H6 1.59 -0.40 1.53; N7 1.15 1.88 1.90; C8 1.71 2.35 3.19; H9 0.99 2.05 3.98; C10 3.05 1.68 3.49; H11 2.99 0.58 3.40; H12 3.40 1.92 4.50; H13 3.82 2.03 2.78; C14 1.82 3.86 3.23; H15 2.13 4.20 4.23; H16 0.86 4.34 2.98; H17 2.58 4.22 2.52; Al(s) -0.28 0.33 0.01; Al(s) 2.15 -1.20 0.04; Al(s) 1.35 2.64 0.14"}}, "notes": ["No barrier was sought between the gas and its adsorbed state."], "run_times": ["a search for a fragment's poses with the learned potential PET-MAD (101 atoms): 673 s on 16 vCPUs (Intel Xeon).", "a search for a step's saddles with the learned potential PET-MAD (101 atoms): 455 s on 16 vCPUs (AMD EPYC).", "rev-vdW-DF2 search for a saddle and its ends in our DFT code, with the learned potential PET-MAD choosing the steps (101 atoms): 683 s on 16 vCPUs (AMD EPYC).", "rev-vdW-DF2 relaxation of a slab in our DFT code (84 atoms): 53 s on 16 vCPUs (Intel Xeon).", "rev-vdW-DF2 single point on a slab in our DFT code, with a search for lower electronic states, 3 runs (84 to 101 atoms): 37 to 321 s each on 16 vCPUs (AMD EPYC, Intel Xeon).", "r²SCAN+rVV10 single point on a slab in our DFT code, with a search for lower electronic states, 2 runs (84 to 101 atoms): 130 to 533 s each on 16 vCPUs (AMD EPYC).", "optB88-vdW single point on a slab in our DFT code, with a search for lower electronic states, 2 runs (84 to 101 atoms): 67 to 73 s each on 16 vCPUs (Intel Xeon).", "RPBE single point on a slab in our DFT code, with a search for lower electronic states, 2 runs (84 to 101 atoms): 44 to 95 s each on 16 vCPUs (Intel Xeon).", "searches for saddles and their ends with a learned potential, and not DFT (101 atoms): 13 s on one shared H100.", "rev-vdW-DF2 force constants of an adsorbate by finite differences in our DFT code, 3 runs (101 atoms): 477 to 1,046 s each on 16 vCPUs (Intel Xeon)."]}